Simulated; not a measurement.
{"formula": "V12Sn3P", "space_group": "Pmmm", "property": "plasma frequency and Fermi velocity", "method": {"name": "r²SCAN", "program": "The DFT code and BoltzTraP2 26.3.1", "known_error": "In our tests on 28 metals, its plasma frequencies missed the measured ones by 13% in the median and were mostly too high, most of all in the magnets Fe and FeSn, at 1.7 and 2.6 times the measured."}, "notes": ["BoltzTraP2 interpolated the bands from 1859 irreducible k-points. The sums over the Fermi surface are at 300 K, without spin–orbit coupling. The plasma frequency is Drude's, unscreened. All electrons are taken to have one mean free path λ, which isn't calculated. Correlations that make electrons heavier are left out.", "These are the figures of the magnetic order that is given, and can change much with that order.", "The remaining notes are on the crystal's structure and ground state.", "r²SCAN can give a metal moments that are too large, or that the real one lacks, and can choose the wrong order."], "caution": "The crystal's structure or ground state is in some doubt; see the notes after the results.", "values": {"plasma_frequency_eV": 1.53, "rms_fermi_velocity_1e5_m_per_s": 1.29, "resistivity_times_mean_free_path_1e-16_ohm_m2": 30.8, "lowest_plasma_frequency_eV": 1.44, "highest_plasma_frequency_eV": 1.66, "resistivity_times_mean_free_path_along_best_axis_1e-16_ohm_m2": 29.5, "resistivity_times_mean_free_path_along_worst_axis_1e-16_ohm_m2": 32.0}, "structure": {"cell": {"a": 4.865, "b": 4.875, "c": 9.814}, "sites": [["V", "2m", 0, 0.2465, 0], ["V", "2n", 0, 0.2664, 0.5], ["V", "2s", 0.5, 0, 0.1259], ["V", "2s", 0.5, 0, 0.3844], ["V", "4x", 0.2621, 0.5, 0.2688], ["Sn", "1f", 0.5, 0.5, 0], ["Sn", "2q", 0, 0, 0.2535], ["P", "1h", 0.5, 0.5, 0.5]], "relaxed_in": "r²SCAN", "starting_structure": "a calculated one, made by putting other elements into a structure from the Materials Project or the Crystallography Open Database and relaxing it with the learned potential PET-OMat"}, "ground_state": {"method": "r²SCAN", "program": "dft", "energy_above_hull_meV_per_atom": 61, "magnetic_order": "antiferromagnetic"}, "notes_on_the_results": {"notes": ["The plasma frequency is 1.66 eV along a, 1.50 along b and 1.44 along c, with a root mean square of 1.53. On their own k-mesh, these sums have 0.79 states per eV and atom at the Fermi level.", "The resistivity times λ is 29.5 × 10⁻¹⁶ Ω m² along a, 31.0 along c and 32.0 along b, with a harmonic mean of 30.8.", "The remaining notes are on the crystal's structure and ground state.", "In its magnetic order, a distortion strains the crystal by up to 0.7% and shifts atoms by up to 0.07 Å, which is averaged out in the structure that is given."]}, "run_times": {"this_property": ["r²SCAN single point with band energies, 11 runs (16 atoms, 392 k-points, spin-polarised): from 1.7 min (bands at 332 k-points) to 2.8 min (bands at 465 k-points) on 16 vCPUs, summing to 24 min.", "BoltzTraP2, band interpolation and Boltzmann transport, 4 runs (16 atoms): from 4 s (24 bands, 95 irreducible k-points) to 21 s (26 bands, 1,859 irreducible k-points) on 4 vCPUs (AMD EPYC), summing to 38 s.", "Together these used 6.5 vCPU-hours."]}}